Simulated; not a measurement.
{"formula": "Sc8Fe2Pt", "space_group": "C2/m", "property": "altermagnetism and spin splitting", "method": {"name": "r²SCAN", "program": "dft", "known_error": "Its classing of a given order agreed with a second analysis for all 137 antiferromagnets in our tests, so it is as sure as the calculated order and structure."}, "notes": ["The values leave out spin–orbit coupling.", "The remaining notes are on the crystal's structure and ground state.", "r²SCAN puts the magnetic metals Cr, Fe and Co too low in energy beside many of their compounds, so one that has been made can seem unstable, most of all where that element is among its competing phases.", "r²SCAN can give a metal moments that are too large, or that the real one lacks, and can choose the wrong order."], "values": {"is_altermagnet": false, "largest_spin_moment_within_a_sphere_μB": 1.94}, "structure": {"cell": {"a": 7.98, "b": 11.799, "c": 5.044, "beta": 106.81}, "sites": [["Sc", "4g", 0, 0.2236, 0], ["Sc", "4i", 0.3675, 0, 0.1856], ["Sc", "8j", 0.1995, 0.1309, 0.595], ["Fe", "4h", 0, 0.3143, 0.5], ["Pt", "2a", 0, 0, 0]], "relaxed_in": "r²SCAN", "starting_structure": "a calculated one from the Alexandria database"}, "ground_state": {"method": "r²SCAN", "program": "dft", "energy_above_hull_meV_per_atom": 167, "magnetic_order": "antiferromagnetic"}, "notes_on_the_results": {"notes": ["In the calculated order, spins are parallel out to 4.38 Å, and opposed in all of the Fe–Fe pairs at 5.04 Å and in all at 5.66 Å. The real crystal's pattern can be another.", "It isn't an altermagnet, since a translation takes one spin's atoms to the other's, which makes the two spins' bands the same at every k-point. None of the orders that were searched is one."]}}